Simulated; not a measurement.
{"formula": "LaIrZn2", "space_group": "Cmcm", "property": "Mössbauer parameters", "of": {"nucleus": "193Ir"}, "method": {"name": "r²SCAN", "program": "dft", "known_error": "These runs use's own PAW data, which differ from the ground state's."}, "notes": ["Spin–orbit coupling is left out, which can move the gradients at and beside Ir. In our tests it moved some heavy elements' by next to nothing, and Bi's in Bi₂Se₃ by over half."], "caution": "The crystal's structure or ground state is in some doubt; see the notes after the results.", "values": {"sites": {"Ir": {"isomer_shift_mm_per_s": 1.3, "quadrupole_splitting_mm_per_s": 5.36, "Vzz_1e21_V_per_m2": 33.1, "asymmetry": 0.55, "Vzz_axis": "along b (towards a neighbouring La)"}}}, "structure": {"cell": {"a": 4.151, "b": 10.057, "c": 7.59}, "sites": [["La", "4c", 0, 0.0636, 0.25], ["Ir", "4c", 0, 0.7893, 0.25], ["Zn", "8f", 0, 0.3427, 0.0523]], "relaxed_in": "r²SCAN", "starting_structure": "a calculated one from the Alexandria database"}, "ground_state": {"method": "r²SCAN", "program": "dft", "energy_above_hull_meV_per_atom": 18, "magnetic_order": "none"}, "notes_on_the_results": {"notes": ["The parameters are for atoms at rest. Velocities are for the γ ray of 73 keV. The splitting has the sign of eQVzz, for the ground level's tabulated quadrupole moment Q of +751 mb (Stone, IAEA, INDC(NDS)-0833, 2021).", "By Löwdin's projections in the DFT code, Ir's d orbitals hold 8.42 electrons, and dxy + dx²−y² − (dxz + dyz)/2 − dz² is +0.08, with z along the axis of Vzz. These counts move charge from anions to cations, so they compare only between sites with like neighbours, and to about 0.03 electron. A positive imbalance makes Vzz more positive, but uneven p orbitals, which aren't counted, often outweigh it.", "The isomer shift is against Ir metal, from the density at the nucleus by a straight line that is fitted to the measured shifts of 7 sites. So few sites make the known error itself unsure, and five of them are complex ions, which we calculated in salts of our own choice.", "The remaining notes are on the crystal's structure and ground state.", "The crystal lies 18 meV per atom above another structure of this formula, one from Alexandria in space group Pnma."]}, "run_times": {"this_property": ["r²SCAN single point with electric field gradients (8 atoms, 2,520 k-points): 1.7 min on 4 vCPUs (Intel Xeon).", "r²SCAN single point with electric field gradients on a coarser k-mesh as a check (8 atoms, 1,344 k-points): 17 s on 4 vCPUs (AMD EPYC).", "r²SCAN single point (8 atoms, 540 k-points): 36 s on 4 vCPUs (AMD EPYC).", "Together these used 10 vCPU-minutes."]}}